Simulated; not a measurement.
{"formula": "RhCuGa2", "space_group": "Cmme", "property": "relaxed structure and formation energy", "method": {"name": "r²SCAN", "program": "dft", "known_error": "On alloys and other crystals with few anions or none in our tests, it missed measured formation enthalpies by 0.05 eV per atom and volumes by 1.5% on average. Its competing phases and elements may have used any of our builds. Put on one zero, their energies agreed within 0.13 meV per atom in nine of ten, but about one magnetic run in fifty ended in another state."}, "notes": ["A learned potential took the relaxation's first steps, and DFT finished it. No distortion of lower symmetry was looked for, except any that an order of spins or orbitals brings, so the crystal may be unstable against one.", "The hull is built from a list of measured and predicted phases of these elements, in the same method. Most of those were relaxed by a learned potential and then loosely by DFT, which in a few left the potential's cell as it was.", "In our tests the cohesive energies of 22 transition metals missed by 0.4 eV per atom on average, and a compound carries its elements' errors in proportion.", "The states at the Fermi level are averaged over about 0.1 eV.", "A label such as Ga1 counts that element's sites, in the structure's order.", "The formation energy is relative to fcc Rh, fcc Cu and α-Ga.", "Our list of phases has no other structure of this formula, so none was compared."], "values": {"formation_energy_eV_per_atom": -0.474, "energy_above_hull_meV_per_atom": 0, "cohesive_energy_eV_per_atom": 4.23, "band_gap_eV": 0.0, "states_at_fermi_level_per_eV_per_atom": 0.11, "unenhanced_sommerfeld_coefficient_mJ_per_K2_per_mol_of_atoms": 0.25, "density_g_per_cm3": 9.46, "volume_Å3_per_atom": 13.42, "magnetic_order": "none", "dimensions_of_bonding": 3, "is_polar": false, "nearest_neighbours_Å": {"Rh–Ga": 2.53, "Cu–Cu": 2.55, "Ga–Ga": 2.55}, "neighbours": {"Rh": "8 Ga at 2.53 to 2.65 Å and 4 Cu at 2.91 Å", "Cu": "2 Cu at 2.55 Å, 6 Ga (4 at 2.57 and 2 at 2.58 Å) and 4 Rh at 2.91 Å [distorted cuboctahedron]", "Ga1": "6 Ga (2 at 2.55 and 4 at 2.94 Å), 2 Cu at 2.58 Å and 4 Rh at 2.59 Å [distorted cuboctahedron]", "Ga2": "4 Rh (1 at 2.53, 1 at 2.63 and 2 at 2.65 Å), 4 Cu at 2.57 Å and 4 Ga at 2.94 Å"}, "shortest_distances_of_other_pairs_Å": {"Rh–Rh": 3.17}, "lowest_mixture_of_other_formulas": [{"formula": "Rh3Ga5", "space_group": "P-1", "share_of_atoms": 0.667, "formation_energy_eV_per_atom": -0.633, "structure_is_from": "the Materials Project"}, {"formula": "Cu3Ga", "space_group": "P6_3/mmc", "share_of_atoms": 0.333, "formation_energy_eV_per_atom": -0.105, "structure_is_from": "the Materials Project"}], "energy_above_that_mixture_meV_per_atom": -17}, "structure": {"cell": {"a": 5.092, "b": 8.175, "c": 5.157}, "sites": [["Rh", "4g", 0, 0.25, 0.3174], ["Cu", "4a", 0.25, 0, 0], ["Ga", "4b", 0.25, 0, 0.5], ["Ga", "4g", 0, 0.25, 0.8266]], "relaxed_in": "r²SCAN", "before_relaxation": {"source": "a calculated one, made by putting other elements into a structure from the Materials Project or the Crystallography Open Database and relaxing it with the learned potential PET-OMat", "space_group": "Cmme", "cell": {"a": 5.139, "b": 8.284, "c": 5.237}, "sites": [["Rh", "4g", 0, 0.25, 0.3166], ["Cu", "4a", 0.25, 0, 0], ["Ga", "4b", 0.25, 0, 0.5], ["Ga", "4g", 0, 0.25, 0.8269]]}}, "notes_on_the_results": {"notes": ["No lower state came from starting with parallel spins.", "Its electrons could fill whole bands, but these overlap the next by at least 0.73 eV."]}, "run_times": {"relaxation_and_ground_state": ["The learned potential PET-MAD, first guess at the structure, which DFT may not use (8 atoms): 10 s on 4 vCPUs (AMD EPYC).", "r²SCAN single point, 5 runs (8 atoms): from 7 s (300 k-points, spin-polarised, light settings) to 12 s (800 k-points) on 4 vCPUs, summing to 43 s.", "r²SCAN relaxation (8 atoms, 384 k-points, 5 steps): 12 s on 4 vCPUs (AMD EPYC 9R45).", "r²SCAN single point with band energies, 2 runs (8 atoms, 448 k-points): 16 s (bands at 332 k-points) and 40 s (bands at 26 k-points) on 4 vCPUs (AMD EPYC).", "r²SCAN single point with band energies (8 atoms, 448 k-points, bands at 1,145 k-points): 19 s on 16 vCPUs (AMD EPYC).", "r²SCAN single point with band energies (8 atoms, 448 k-points, bands at 15 k-points): 3 s on one H100 GPU.", "Together these used 13 vCPU-minutes and 3 s of an H100."]}}